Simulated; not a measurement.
{"formula": "ScFeRu2C", "space_group": "P4/mmm", "property": "altermagnetism and spin splitting", "method": {"name": "r²SCAN", "program": "dft", "known_error": "Its classing of a given order agreed with a second analysis for all 137 antiferromagnets in our tests, so it is as sure as the calculated order and structure."}, "notes": ["The remaining notes are on the crystal's structure and ground state.", "r²SCAN puts the magnetic metals Cr, Fe and Co too low in energy beside many of their compounds, so one that has been made can seem unstable, most of all where that element is among its competing phases.", "r²SCAN can give a metal moments that are too large, or that the real one lacks, and can choose the wrong order."], "values": {"is_altermagnet": false, "largest_spin_moment_within_a_sphere_μB": 2.37}, "structure": {"cell": {"a": 4.113, "c": 3.82}, "sites": [["Sc", "1a", 0, 0, 0], ["Fe", "1c", 0.5, 0.5, 0], ["Ru", "2e", 0, 0.5, 0.5], ["C", "1d", 0.5, 0.5, 0.5]], "relaxed_in": "r²SCAN", "starting_structure": "a calculated one from the Alexandria database"}, "ground_state": {"method": "r²SCAN", "program": "dft", "energy_above_hull_meV_per_atom": 38, "magnetic_order": "antiferromagnetic"}, "notes_on_the_results": {"notes": ["In the calculated order, spins are parallel out to 3.82 Å, and opposed in all of the Fe–Fe pairs at 4.11 Å and in all at 5.61 Å. The real crystal's pattern can be another.", "It isn't an altermagnet, since a translation takes one spin's atoms to the other's, which makes the two spins' bands the same at every k-point. None of the orders that were searched is one."]}}